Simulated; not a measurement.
{"title": "Br moving from its neighbour to (*Si)₂(*SiBr)SiBr, on bare Si(100), with buckled dimers (p(2×2)) (after 1 Br₂)", "sort": "transfer of an end group", "process": "chemical etching, by neutral molecules or atoms in a vacuum, with no ions, light or solvent", "equation": "(*Si)₂(*SiBr)SiBr → (*Si)₂SiBr₂ + *Si", "notation": "A star marks an atom that is bound to the rest of the solid, a dot a dangling bond, and (g) one molecule or atom in the gas.", "surface": "bare Si(100), with buckled dimers (p(2×2)). The surface had already been through *Si + *Si + Br₂(g) → *Si–Br + *Si–Br. Each earlier step gave the lowest such product that a search found, whatever its barrier.", "series": [{"series": "A surface atom takes a neighbour's end group (the earlier steps: 1 × Br₂; the group that moves: Br)", "what_changes": "the surface and its site", "here": "bare Si(100), with buckled dimers (p(2×2)); Si"}, {"series": "A surface atom takes a neighbour's end group (the surface: bare Si(100), with buckled dimers (p(2×2)); the earlier steps: 1 × X₂; the group that moves: X; the atom: Si)", "what_changes": "the halogen X", "here": "Br"}], "method": {"slab": "The slab was cut from the bulk crystal, with 7 atomic layers and an H-capped back. The lowest 2 layers and their H are held. For this record DFT relaxed all but the 32 held atoms of the slab's 74 (Si₅₆H₁₆Br₂), in a periodic cell of 10.87 by 10.87 Å at 90° (1.18 nm²) that is 25 Å high.", "dft": "Plane-wave PAW DFT, with a cutoff of 510 eV (around which the plane waves fade out), a 2×2 mesh of k-points shifted from Γ by 0.5 and 0.5 of a step, Gaussian smearing of 0.01 eV and a dipole correction. Structures were converged on r²SCAN+rVV10's own forces, to 0.03 eV/Å unless a doubt says otherwise, by our optimiser, in which a learned potential only chooses the next point. Each energy is then a single point with a search for lower electronic states, magnetic ones included. The values in HSE06-D3(BJ), rev-vdW-DF2 and RPBE are such single points on r²SCAN+rVV10's structures, and not those methods' own minima or saddles. RPBE has no dispersion term, so can put a state that dispersion binds, as it does a large adsorbed molecule, far too high.", "search": "Paths were searched with the potential PET-MAD (PET-MAD-S 1.6, learned from r²SCAN without spin), with D3(BJ) added. From 2 choices of reacting atoms it relaxed 123 poses with the bonds half made, tried to climb from 5 of them to saddles, and drove the bonds from 26 other starts, and found 8 paths, repeats included. The choices were of these sorts: from the bonded neighbour; from the neighbour, from which it parts. 2 of the lowest paths were then tried in DFT. The record gives the lowest, preferring those without side reactions. Each saddle has a negative curvature in DFT, and was followed down on both sides. A lower path, or another reaction altogether, may exist. Beside those counts, a second search from 22 new starts, with another learned potential, offered DFT one further path. The path that is given came from it. The lowest product was also sought by a second search, from new starts.", "zero_point_terms": "They are harmonic, from the vibrations of 9 atoms at and around the reacting bonds, with all the others held.", "warnings": "The optimiser's points go through the program's interface for dynamics, which can warn of a trajectory's energy whenever the search jumps to an unrelated structure. A real change of electronic state at a given structure shows against its single point, and is then listed as a doubt."}, "known_errors": ["Against seven measured activation energies of eliminations from silanes, halodisilanes and germanes in the gas, r²SCAN+rVV10 with zero-point terms was off by 0.18 eV on average (8%), and missed our mark on the changes between like reactions (0.28 eV off, or about 100% of their mean size). On those molecules ωB97M-V (7%) and CCSD(T) (5%) met our marks. Taking SiF₂, SiCl₂, GeCl₂ or GeBr₂ out of a whole dimer on a perfect (100) terrace needed about twice the energy that their measured desorption temperatures imply (2.1 eV or 93% more, for an assumed prefactor of 10¹⁴ per second), which missed our mark, so a real face probably loses them by another route.", "In a random 44 steps with a whole barrier, a harder search from another seed moved that by a mean 0.04 eV (3%), and lowered no highest saddle by over 0.05 eV, but in two it found only a barrier 0.3 or 0.5 eV (5 or 48%) higher. Of eight with a partial or stray path, it lowered one by 1.05 eV (75% of those barriers' mean). Of 11 with no barrier, it gave a saddle in one. ", "Energies are electronic ones, extrapolated to no smearing, with no zero-point, thermal or entropy terms and no spin–orbit coupling. They hold for this slab and coverage, and the slab's size wasn't varied for this case.", "A surface that earlier steps prepared may not be in its lowest form. "], "doubts": ["The p(2×2) buckling stands in for the real face's closely related c(4×2).", "Some of these results are doubtful; see the notes after them."], "reacting_bonds": {"mechanism_searched": "The reacting Si atom takes Br from the Si atom to which it's bonded. The bond between the two is free to part or stay.", "site_and_mechanism": "from the bonded neighbour", "bonds_to_form": ["Si50–Br74"], "bonds_to_break": ["Si53–Br74"], "bonds_free_to_break_or_stay": ["Si50–Si53"]}, "outcome": "One saddle was found on the path. The reacting atom loses a halogen on the way, so the path doesn't end in the named product.", "values": [{"quantity": "barrier, on a path to another product", "definition": "The energy of the saddle less that of the surface before the step.", "eV": {"r²SCAN+rVV10": 1.68, "HSE06-D3(BJ)": 1.72, "rev-vdW-DF2": 1.47, "RPBE": 1.74}, "agreement": "The slab's 3 methods with dispersion span 0.25 eV, or 15% of r²SCAN+rVV10's value.", "zero_point_term_to_add_eV": {"r²SCAN+rVV10": -0.04}}, {"quantity": "reverse barrier, with further reactions", "definition": "The energy of the saddle less that of the path's end. It isn't that of the equation as written, since other bonds have changed too (in the path's end, Si50–Br73 parted).", "eV": {"r²SCAN+rVV10": 1.29, "HSE06-D3(BJ)": 1.29, "rev-vdW-DF2": 1.12, "RPBE": 1.37}, "agreement": "The slab's 3 methods with dispersion span 0.17 eV, or 13% of r²SCAN+rVV10's value.", "zero_point_term_to_add_eV": {"r²SCAN+rVV10": -0.03}}, {"quantity": "reaction energy, with further reactions", "definition": "The energy of the path's end less that of the surface before the step. It's negative where the step releases energy. The product is the minimum in which this path ends, and may not be the lowest. It isn't that of the equation as written, since other bonds have changed too (in the path's end, Si50–Br73 parted).", "eV": {"r²SCAN+rVV10": 0.39, "HSE06-D3(BJ)": 0.43, "rev-vdW-DF2": 0.35, "RPBE": 0.37}, "agreement": "The slab's 3 methods with dispersion agree on the sign, and span 0.08 eV, or 21% of r²SCAN+rVV10's value. RPBE, without dispersion, has the same sign as r²SCAN+rVV10.", "zero_point_term_to_add_eV": {"r²SCAN+rVV10": -0.01}}, {"quantity": "reaction energy to the lowest product found", "definition": "The same equation's energy, to the lowest product of a separate search over sites and conformers, which a learned potential proposed and DFT relaxed. No path to that product was calculated. This case's series take this value. Its route or site: from the neighbour, from which it parts. In it Si50 is bonded to Br74, Br73, Si41 and Si42; Si53 is bonded to Si45 and Si44; Br74 is bonded to Si50. The lowest product also has Si50–Si53 parted, which its energy includes.", "eV": {"r²SCAN+rVV10": 2.45, "HSE06-D3(BJ)": 2.47, "rev-vdW-DF2": 2.22, "RPBE": 2.44}, "agreement": "The slab's 3 methods with dispersion agree on the sign, and span 0.25 eV, or 10% of r²SCAN+rVV10's value. RPBE, without dispersion, has the same sign as r²SCAN+rVV10."}], "notes": ["HSE06-D3(BJ)'s values are less sure, since the program warned of the surface before the step, the saddle and the path's end (dispersion reference change)."], "states": {"about": "All of these are r²SCAN+rVV10's, unless a key names another method. An atom's number is its place in the cell, and a bonded neighbour is any atom within about 1.3 times the sum of the covalent radii, which at a saddle can be a mere contact. Energies count from the surface before the step, with any arriving gas far away. An imaginary wavenumber is from DFT's curvature along a direction that the optimiser's model gave, so its size is a lower limit. Bader's charges are left out where their basins were doubtful, and on a slab with covalent bonds between like atoms, where their signs can mislead. Löwdin's are on another scale, and are too positive by the electrons that their orbitals miss, as their mean shows. A slab's gap and edges are those of the whole thin slab at its k-points, surface states and underside included, so they aren't the material's own. Those points omit Γ, so they can overstate even the slab's gap, and serve only to compare states. The dipole is the whole cell's, and is positive where its positive end is on top.", "in_order": [{"state": "the surface before the step", "is": "a minimum", "energy_eV": 0.0, "lengths_Å": {"Si50–Br74": 3.81, "Si53–Br74": 2.24, "Si50–Si53": 2.42}, "bonded_neighbours_Å": {"Si50": "Br73 2.24, Si41 2.35, Si42 2.36, Si53 2.42", "Si53": "Br74 2.24, Si45 2.36, Si44 2.36, Si50 2.42", "Br74": "Si53 2.24"}, "loewdin_charges_e": {"Si50": 0.3, "Si53": 0.28, "Br74": -0.17, "mean of all atoms": 0.04}, "gap_eV": {"r²SCAN+rVV10": 0.61, "HSE06-D3(BJ)": 0.97}, "band_edges_from_the_vacuum_eV": {"r²SCAN+rVV10": {"highest_filled": -5.56, "lowest_empty": -4.95}, "HSE06-D3(BJ)": {"highest_filled": -5.75, "lowest_empty": -4.78}}, "dipole_e_Å": -0.36}, {"state": "the path's start", "is": "a minimum", "energy_eV": 0.0, "lengths_Å": {"Si50–Br74": 3.81, "Si53–Br74": 2.24, "Si50–Si53": 2.42}}, {"state": "the saddle", "is": "a saddle", "energy_eV": 1.68, "lengths_Å": {"Si50–Br74": 2.38, "Si53–Br74": 2.72, "Si50–Si53": 2.37}, "angles_deg": {"Si53–Br74–Si50": 55, "Si53–Si50–Br74": 70}, "imaginary_wavenumber_per_cm": 119, "bonded_neighbours_Å": {"Si50": "Si42 2.33, Si41 2.33, Si53 2.37, Br74 2.38, Br73 2.70", "Si53": "Si44 2.34, Si45 2.34, Si50 2.37, Br74 2.72", "Br74": "Si50 2.38, Si53 2.72"}, "loewdin_charges_e": {"Si50": 0.36, "Si53": 0.21, "Br74": -0.08, "mean of all atoms": 0.04}, "gap_eV": {"r²SCAN+rVV10": 0.61, "HSE06-D3(BJ)": 0.97}, "dipole_e_Å": -0.35}, {"state": "the path's end", "is": "a minimum", "energy_eV": 0.39, "lengths_Å": {"Si50–Br74": 2.23, "Si53–Br74": 3.76, "Si50–Si53": 2.38}, "bonded_neighbours_Å": {"Si50": "Br74 2.23, Si42 2.35, Si41 2.35, Si53 2.38", "Si53": "Si44 2.30, Si45 2.30, Si50 2.38", "Br74": "Si50 2.23"}, "loewdin_charges_e": {"Si50": 0.32, "Si53": 0.22, "Br74": -0.15, "mean of all atoms": 0.04}, "gap_eV": {"r²SCAN+rVV10": 0.31, "HSE06-D3(BJ)": 0.61}, "dipole_e_Å": -0.39, "other_bonds_since_the_reactants": "Si51–Br73 formed, and Si50–Br73 parted"}]}, "structures": {"about": "Positions in Å of the reacting groups and the atoms that hold them, with the vacuum along +z. The minima and saddles are r²SCAN+rVV10's. The slab is periodic in its plane, so two bonded atoms may be printed a cell apart.", "the path's start": "Si41 4.17 6.74 13.70; Si42 6.85 9.42 13.70; Si44 6.67 4.11 13.75; Si45 9.48 6.92 13.75; Si50 5.99 7.60 14.93; Si53 7.70 5.89 14.90; Br73 5.39 8.20 17.00; Br74 8.25 5.34 17.00", "the saddle": "Si41 4.10 6.72 13.69; Si42 6.87 9.49 13.69; Si44 6.64 4.05 13.77; Si45 9.54 6.95 13.77; Si50 5.84 7.75 14.84; Si53 7.50 6.08 14.52; Br73 4.11 9.48 15.98; Br74 6.63 6.96 16.94", "the path's end": "Si41 4.12 6.76 13.72; Si42 6.83 9.46 13.72; Si44 6.66 4.01 13.73; Si45 9.58 6.93 13.73; Si50 5.97 7.62 14.90; Si53 7.63 5.96 14.48; Br73 2.90 10.69 16.94; Br74 5.71 7.88 17.10"}, "notes_on_the_results": {"doubts": ["The program warned of the lowest product in HSE06-D3(BJ) (dispersion reference change).", "By the path's end, Si50–Br73 parted too. The equation doesn't show that, and the energies include it."]}, "run_times": ["search for the lowest product with the learned potential PET-MAD and D3(BJ), 2 runs (74 atoms): 175 to 204 s each on 16 vCPUs (AMD EPYC, Intel Xeon).", "r²SCAN+rVV10 relaxation, with the learned potential PET-MAD choosing the steps, 8 runs (72 to 74 atoms): 25 to 307 s each on 16 vCPUs (AMD EPYC).", "r²SCAN+rVV10 single point, with a search for lower electronic states, 11 runs (72 to 74 atoms): 54 to 473 s each on 16 vCPUs (AMD EPYC).", "r²SCAN+rVV10 relaxation of a molecule in the DFT code, with the learned potential PET-MAD choosing the steps (2 atoms): 9 s on 8 vCPUs (AMD EPYC).", "r²SCAN+rVV10 single point of a molecule in the DFT code, with a search for lower electronic states (2 atoms): 12 s on 8 vCPUs (AMD EPYC).", "relaxations with the learned potential PET-MAD and D3(BJ) (74 atoms): 145 s on 8 vCPUs (AMD EPYC).", "search for the step's paths with the learned potential PET-MAD and D3(BJ) (74 atoms): 3,186 s on 16 vCPUs (AMD EPYC).", "starts for a second search with the learned potential PET-MAD and D3(BJ) (74 atoms): 144 s on 8 vCPUs (AMD EPYC).", "searches for saddles and their ends with a learned potential, and not DFT (74 atoms): 39 s on one shared H100.", "single points on a second search's paths with the learned potential PET-MAD and D3(BJ) (74 atoms): 40 s on 4 vCPUs (AMD EPYC).", "r²SCAN+rVV10 search for saddles and their ends in the DFT code, with the learned potential PET-MAD choosing the steps (74 atoms): 337 s on 16 vCPUs (AMD EPYC).", "first guesses at the step's saddles with the learned potential PET-MAD and D3(BJ) (74 atoms): 159 s on 16 vCPUs (Intel Xeon).", "relaxations with a learned potential, and not DFT (74 atoms): 16 s on one shared H100.", "checks of the proposed structures with the learned potential PET-MAD and D3(BJ) (74 atoms): 25 s on 8 vCPUs (AMD EPYC).", "rev-vdW-DF2 single point, with a search for lower electronic states, 2 runs (74 atoms): 39 to 74 s each on 16 vCPUs (AMD EPYC, Intel Xeon).", "RPBE single point, with a search for lower electronic states, 2 runs (74 atoms): 35 to 75 s each on 16 vCPUs (AMD EPYC, Intel Xeon).", "HSE06-D3(BJ) single point, with a search for lower electronic states (74 atoms): 247 s on 16 vCPUs (AMD EPYC).", "HSE06-D3(BJ) single point, with a search for lower electronic states (74 atoms): 14 s on one H200.", "rev-vdW-DF2 single points on 2 structures in the DFT code, with a search for lower electronic states (74 atoms): 112 s on 16 vCPUs (AMD EPYC).", "RPBE single points on 2 structures in the DFT code, with a search for lower electronic states (74 atoms): 59 s on 16 vCPUs (AMD EPYC).", "HSE06-D3(BJ) single points on 2 structures in the DFT code, with a search for lower electronic states (74 atoms): 31 s on one H200.", "r²SCAN+rVV10 force constants by finite differences in the DFT code, 3 runs (74 atoms): 522 to 570 s each on 16 vCPUs (AMD EPYC 9755)."]}